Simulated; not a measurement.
{"formula": "MnPd14Bi", "space_group": "P4/mmm", "property": "orbital make-up of the electronic states", "method": {"name": "r²SCAN, with Löwdin's projections of the states", "program": "our DFT code", "known_error": "In our tests on 61 crystals, our DFT code and VASP agreed within 0.05 eV on a centre and 1 point on a share nine times in ten, but another choice of orbitals often changes a share by 10 to 60% of itself, and typically moves a centre by 0.1 eV, or by 0.3 for an early metal's d and 0.7 for a metal's p."}, "notes": ["Our DFT code projects the states on free atoms' orbitals, made orthogonal by Löwdin's method, and our own script averages over energy, so counts and shares are approximate.", "A shell's centre is the mean energy of the middle 80% of its filled states, over all its element's atoms, and its marks are the means around their 10% and 90% points. Its count includes its share of the bonds, so a formally empty shell has one too.", "Energies are from the Fermi level, and states are counted down to −12 eV, or −17 for Bi 6s and Bi 6p. A shell may have gaps between its marks, so its centre is a mean and needn't be a level. Weight in a distant band can pull a mark far out, and the centre too.", "Densities of states are of both spins, and are converged to about 5%, except beside narrow peaks and in dips. Those at the Fermi level are averaged over about 0.1 eV, so beside a steep edge they take in its tail.", "The rest of the states lies in shells that aren't named, such as most elements' outer s, or in no orbital, as between the atoms. Most metals' empty p shells aren't projected on, so their neighbours' counts and shares take in part of that weight.", "These states are calculated without spin–orbit coupling, which would split Bi 6p.", "The remaining notes are on the crystal's structure and ground state.", "r²SCAN can give a metal moments that are too large, or that the real one lacks, and can choose the wrong order."], "caution": "The crystal's structure or ground state is in some doubt; see the notes after the results.", "structure": {"cell": {"a": 5.614, "c": 7.843}, "sites": [["Mn", "1a", 0, 0, 0], ["Pd", "1b", 0, 0, 0.5], ["Pd", "1d", 0.5, 0.5, 0.5], ["Pd", "2e", 0, 0.5, 0.5], ["Pd", "2f", 0, 0.5, 0], ["Pd", "8r", 0.2462, 0.2462, 0.252], ["Bi", "1c", 0.5, 0.5, 0]], "relaxed_in": "r²SCAN", "starting_structure": "a calculated one from the Alexandria database"}, "values": {"filled_shells": {"Mn 3d": {"electrons_per_atom": 5.4, "centre_eV": -2.99, "lower_mark_eV": -4.6, "upper_mark_eV": -1.2}, "Pd 4d": {"electrons_per_atom": 9.3, "centre_eV": -2.5, "lower_mark_eV": -4.5, "upper_mark_eV": -0.5}, "Bi 6s": {"electrons_per_atom": 1.6, "centre_eV": -11.68, "lower_mark_eV": -12.5, "upper_mark_eV": -3.5}, "Bi 6p": {"electrons_per_atom": 2.9, "centre_eV": -4.75, "lower_mark_eV": -6.2, "upper_mark_eV": -1.5}}, "states_at_the_fermi_level_per_eV_per_atom": 1.04, "mean_states_per_eV_per_atom_in_ranges_from_the_fermi_level": {"−1.5 to 0 eV": 1.69, "−0.3 to 0 eV": 1.51, "0 to 0.3 eV": 0.68, "0 to 1.5 eV": 0.38}, "shares_at_the_fermi_level_percent": {"Pd 4d": 89, "Bi 6p": 2, "Bi 6s": 1, "Mn 3d": 1, "the rest": 8}, "states_at_the_fermi_level_per_eV_per_atom_of_its_element": {"Mn 3d": 0.11, "Pd 4d": 1.05, "Bi 6s": 0.11, "Bi 6p": 0.33}}, "ground_state": {"method": "r²SCAN", "program": "our DFT code", "energy_above_hull_meV_per_atom": 21, "magnetic_order": "ferromagnetic", "kind_of_order_is_decided_in_this_method": false}, "notes_on_the_results": {"notes": ["Within 1.5 eV of the Fermi level the density of states, per eV and atom and averaged over about 0.1 eV, is highest (2.08) at −1.35 eV. Within 1.5 eV of the Fermi level it is lowest (0.21) at +1.35 eV.", "The remaining notes are on the crystal's structure and ground state.", "The magnetic order is undecided, since the lowest states are too close to rank with confidence."]}, "run_times": {"this_property": ["Our DFT code, r²SCAN single point with density of states (16 atoms, 245 k-points, 1,296-point k-mesh for the density of states, spin-polarised): 50 s on 16 vCPUs (AMD EPYC)."]}}